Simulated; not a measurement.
{"formula": "Zr3V3C", "space_group": "Fd-3m", "property": "a calculation that gave no result", "of": {"calculation": "quasi-harmonic phonons", "settings": {"functional": "r2SCAN", "axes": false}}, "method": {"name": "quasi-harmonic phonons, for the crystal as relaxed in r²SCAN", "program": "dft"}, "notes": ["The remaining notes are on the crystal's structure and ground state.", "r²SCAN can give a metal moments that are too large, or that the real one lacks, and can choose the wrong order."], "caution": "Some of these results are doubtful; see the notes after them.", "structure": {"origin_choice": 2, "cell": {"a": 12.302}, "sites": [["Zr", "48f", 0.4359, 0.125, 0.125], ["V", "16c", 0, 0, 0], ["V", "32e", 0.2012, 0.2012, 0.2012], ["C", "16d", 0.5, 0.5, 0.5]], "relaxed_in": "r²SCAN", "starting_structure": "a calculated one from the Materials Project"}, "ground_state": {"method": "r²SCAN", "program": "dft", "energy_above_hull_meV_per_atom": 87, "magnetic_order": "antiferromagnetic"}, "notes_on_the_results": {"notes": ["The expansion isn't settled, since in at least one of its runs a moment ended 0.3 μB from its value in the relaxed crystal, because either the moments are delicate or that run settled in another magnetic state.", "The remaining notes are on the crystal's structure and ground state.", "In its magnetic order, a distortion strains the crystal by up to 0.7% and shifts atoms by up to 0.01 Å, which is averaged out in the structure that is given."]}, "run_times": {"this_calculation": ["The learned potential PET-OMat, relaxation, and quasi-harmonic phonons in supercells (28-atom unit cell): 3.6 min on 4 vCPUs (AMD EPYC).", "r²SCAN single point, 16 runs (28 atoms, 5×5×5 k-mesh, spin-polarised): 45 s to 3.0 min each on 16 vCPUs, summing to 23 min.", "Together these used 6.5 vCPU-hours."]}}